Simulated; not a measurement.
{"formula": "C8H24AsGaSi2", "space_group": "P-1", "property": "Bader charges", "method": {"name": "r²SCAN+rVV10, with Bader's analysis of the density", "program": "our DFT code", "known_error": "In our tests on over 100 crystals, our DFT code's and VASP's mean charges of an element differed by 0.01 e in the median, and by about 0.3 e at most, in perchlorates, where our DFT code's match a calculation with all the electrons."}, "notes": ["Sites are numbered by element in the order of the structure's list, and are given only where an element's atoms differ by 0.05 e or more.", "A Bader charge is not an oxidation state: in a salt it's usually smaller, and in an alloy it also counts how the atoms share the space.", "Our own script averages the atoms' charges, and gives any maximum of the density on a bond between two like atoms of a non-metal or metalloid to those atoms.", "The remaining notes are on the crystal's structure and ground state.", "In a crystal of molecules, the gap in r²SCAN+rVV10 was typically 35 to 45% narrower than by G₀W₀ in our tests."], "values": {"mean_charges_e": {"Ga": 1.12, "Si": 2.71, "C": -0.7, "As": -1.37, "H": 0.02}, "charges_of_unlike_sites_e": {"C1": -0.79, "C2": -0.43, "C3": -0.79, "C4": -0.43, "C5": -0.79, "C6": -0.78, "C7": -0.79, "C8": -0.81}, "mean_basin_volumes_Å3": {"Ga": 14.9, "Si": 5.8, "C": 14.2, "As": 32.5, "H": 7.3}}, "structure": {"cell": {"a": 8.982, "b": 9.226, "c": 9.559, "alpha": 78.93, "beta": 81.56, "gamma": 66.11}, "sites": [["Ga", "2i", 0.0443, 0.1503, 0.0681], ["Si", "2i", 0.1934, 0.1223, 0.6566], ["Si", "2i", 0.2603, 0.6827, 0.2467], ["C", "2i", 0.1254, 0.1579, 0.4726], ["C", "2i", 0.1291, 0.6638, 0.8546], ["C", "2i", 0.249, 0.2918, 0.6758], ["C", "2i", 0.2741, 0.125, 0.0671], ["C", "2i", 0.2342, 0.4873, 0.2858], ["C", "2i", 0.3175, 0.7245, 0.4111], ["C", "2i", 0.3729, 0.9274, 0.6869], ["C", "2i", 0.4249, 0.6776, 0.1014], ["As", "2i", 0.0165, 0.8874, 0.1687], ["H", "2i", 0.0265, 0.2757, 0.4534], ["H", "2i", 0.0825, 0.0686, 0.454], ["H", "2i", 0.1432, 0.4056, 0.6678], ["H", "2i", 0.0989, 0.6558, 0.7506], ["H", "2i", 0.138, 0.5528, 0.9255], ["H", "2i", 0.1509, 0.4834, 0.3806], ["H", "2i", 0.2254, 0.1581, 0.392], ["H", "2i", 0.1858, 0.466, 0.1967], ["H", "2i", 0.224, 0.7354, 0.4999], ["H", "2i", 0.2982, 0.2739, 0.7784], ["H", "2i", 0.2811, 0.2428, 0.0504], ["H", "2i", 0.2485, 0.6712, 0.8411], ["H", "2i", 0.3228, 0.0618, 0.1698], ["H", "2i", 0.3414, 0.303, 0.5909], ["H", "2i", 0.34, 0.8348, 0.3891], ["H", "2i", 0.3537, 0.0585, -0.0164], ["H", "2i", 0.346, 0.8284, 0.6667], ["H", "2i", 0.3516, 0.3878, 0.3059], ["H", "2i", 0.4095, 0.9007, 0.7961], ["H", "2i", 0.4017, 0.6488, 0.0034], ["H", "2i", 0.4379, 0.7926, 0.0765], ["H", "2i", 0.4304, 0.6265, 0.4459], ["H", "2i", 0.4778, 0.9319, 0.6143], ["H", "2i", 0.4582, 0.4134, 0.8639]], "relaxed_in": "r²SCAN+rVV10", "starting_structure": "a calculated one from the Materials Project"}, "ground_state": {"method": "r²SCAN+rVV10", "program": "our DFT code", "energy_above_hull_meV_per_atom": 69, "magnetic_order": "none"}, "run_times": {"this_property": ["Our DFT code, r²SCAN+rVV10 single point with Bader charges (72 atoms, 60 k-points): 34 s on 16 vCPUs (AMD EPYC)."]}}